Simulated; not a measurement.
{"formula": "Sc3AgAl3Sn2", "space_group": "P-62m", "property": "relaxed structure and formation energy", "method": {"name": "r²SCAN", "program": "dft", "known_error": "On alloys and other crystals with few anions or none in our tests, it missed measured formation enthalpies by 0.05 eV per atom and volumes by 1.5% on average. Its competing phases and elements may have used any of our builds. Put on one zero, their energies agreed within 0.13 meV per atom in nine of ten, but about one magnetic run in fifty ended in another state."}, "notes": ["A learned potential took the relaxation's first steps, and DFT finished it. No distortion of lower symmetry was looked for, except any that an order of spins or orbitals brings, so the crystal may be unstable against one.", "The values with spin–orbit coupling rest on a further run, with no atom moved. All the others leave it out.", "The hull is built from a list of measured and predicted phases of these elements, in the same method. Most of those were relaxed by a learned potential and then loosely by DFT, which in a few left the potential's cell as it was.", "In our tests the cohesive energies of 22 transition metals missed by 0.4 eV per atom on average, and a compound carries its elements' errors in proportion.", "The states at the Fermi level are averaged over about 0.1 eV.", "The formation energy is relative to hcp Sc (ferromagnetic in r²SCAN, unlike the real metal; the moments lower that metal by about 40 meV per Sc atom), fcc Ag, fcc Al and grey Sn.", "Our list of phases has no other structure of this formula, so none was compared.", "r²SCAN puts grey tin, the reference for Sn, about 0.1 eV per atom too far below white tin, the metal (against the real difference in Mehl et al., arXiv:2010.07168). So a metal's formation energy can be about 0.1 eV too high for each Sn atom, as our fit to measured intermetallics also finds, with a wide scatter. That changes its energy above the hull only where elemental Sn is a competing phase."], "structure": {"cell": {"a": 7.071, "c": 4.179}, "sites": [["Sc", "3f", 0.4015, 0, 0], ["Ag", "1a", 0, 0, 0], ["Al", "3g", 0.7671, 0, 0.5], ["Sn", "2d", "1/3", "2/3", 0.5]], "relaxed_in": "r²SCAN", "before_relaxation": {"source": "a guess, made by putting other elements into a known structure and scaling its cell", "space_group": "P-62m", "cell": {"a": 7.117, "c": 4.166}, "sites": [["Sc", "3f", 0.4043, 0, 0], ["Ag", "1a", 0, 0, 0], ["Al", "3g", 0.7627, 0, 0.5], ["Sn", "2d", "1/3", "2/3", 0.5]]}}, "values": {"formation_energy_eV_per_atom": -0.467, "energy_above_hull_meV_per_atom": 68, "cohesive_energy_eV_per_atom": 4.05, "band_gap_eV": 0.0, "states_at_fermi_level_per_eV_per_atom": 0.46, "unenhanced_sommerfeld_coefficient_mJ_per_K2_per_mol_of_atoms": 1.08, "density_g_per_cm3": 5.15, "volume_Å3_per_atom": 20.1, "magnetic_order": "none", "formation_energy_with_spin_orbit_eV_per_atom": -0.469, "band_gap_with_spin_orbit_eV": 0.0, "states_at_fermi_level_with_spin_orbit_per_eV_per_atom": 0.46, "dimensions_of_bonding": 3, "is_polar": false, "nearest_neighbours_Å": {"Ag–Al": 2.66, "Al–Sn": 2.78, "Sc–Ag": 2.84}, "neighbours": {"Sc": "1 Ag at 2.84 Å, 4 Sn at 3.00 Å and 6 Al (4 at 3.23 and 2 at 3.32 Å)", "Ag": "6 Al at 2.66 Å and 3 Sc at 2.84 Å", "Al": "2 Ag at 2.66 Å, 2 Sn at 2.78 Å, 2 Al at 2.85 Å and 6 Sc (4 at 3.23 and 2 at 3.32 Å)", "Sn": "3 Al at 2.78 Å and 6 Sc at 3.00 Å"}, "shortest_distances_of_other_pairs_Å": {"Sc–Sc": 3.74}, "lowest_mixture_of_other_formulas": [{"formula": "ScAl3", "space_group": "Pm-3m", "share_of_atoms": 0.444, "formation_energy_eV_per_atom": -0.481, "structure_is_from": "the Materials Project"}, {"formula": "ScAgSn", "space_group": "P6_3mc", "share_of_atoms": 0.333, "formation_energy_eV_per_atom": -0.499, "structure_is_by_analogy": true}, {"formula": "ScSn", "space_group": "I4_1/amd", "share_of_atoms": 0.222, "formation_energy_eV_per_atom": -0.695, "structure_is_by_analogy": true}], "energy_above_that_mixture_meV_per_atom": 68}, "notes_on_the_results": {"notes": ["The ScAgSn in the mixture lies 9 meV per atom below a measured form, which is in space group Ima2 (COD 4307155).", "No lower state came from starting with parallel or opposed spins."]}, "run_times": {"relaxation_and_ground_state": ["The learned potential PET-MAD, first guess at the structure, which DFT may not use (9 atoms): 14 s on 4 vCPUs (AMD EPYC).", "r²SCAN single point, 11 runs: from 7 s (9 atoms, 225 k-points, light settings) to 63 s (18 atoms, 5×5×5 k-mesh, spin-polarised, light settings) on 4 vCPUs, summing to 3.6 min.", "r²SCAN single point, 3 runs (18 atoms, spin-polarised, light settings): from 22 s (162 k-points) to 25 s (180 k-points) on 16 vCPUs (AMD EPYC), summing to 71 s.", "r²SCAN relaxation (9 atoms, 243 k-points, 4 steps): 21 s on 4 vCPUs (AMD EPYC).", "r²SCAN relaxation (9 atoms, 588 k-points, 3 steps): 12 s on 16 vCPUs (AMD EPYC).", "r²SCAN single point with band energies (9 atoms, 360 k-points, bands at 134 k-points): 10 s on 16 vCPUs (AMD EPYC).", "r²SCAN single point with density of states (9 atoms, 112 k-points, 896-point k-mesh for the density of states): 14 s on 4 vCPUs (Intel Xeon).", "r²SCAN+SOC single point with density of states (9 atoms, 112 k-points, 896-point k-mesh for the density of states): 15 s on 16 vCPUs (AMD EPYC).", "Together these used 47 vCPU-minutes."]}}